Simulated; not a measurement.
{"formula": "MnP2O7", "space_group": "P-1", "property": "effective masses", "method": {"name": "r²SCAN+U without spin–orbit coupling or phonons, as the bare bands' conductivity masses, averaged over each edge's carriers at 300 K", "program": "The DFT code and BoltzTraP2 26.3.1"}, "notes": ["A carrier's mass is the harmonic mean over directions.", "The distance to the next band is the least at one k-point, among the states within 0.1 eV of the edge.", "A density-of-states mass is that of one band with both spins which would hold as many carriers.", "The moments are held in their order, which a real crystal may have lost at 300 K. Another order, even of nearly the same energy, can halve or double a heavy mass.", "These masses can depend strongly on the U, and with the same U two codes differed by a quarter in one of our tests. Real carriers in such a crystal may hop as small polarons, which are left out.", "Coordinates of k are in the reciprocal axes of the conventional cell.", "The remaining notes are on the crystal's structure and ground state.", "In our tests on oxides, the gap in r²SCAN with a U missed measured ones by 0.5 eV on average, and was about as often too wide as too narrow.", "r²SCAN+U can choose the wrong magnetic order, or give one to a crystal that really has none."], "caution": "Some of these results are doubtful; see the notes after them.", "structure": {"cell": {"a": 4.83, "b": 6.637, "c": 8.211, "alpha": 66.85, "beta": 89.54, "gamma": 89.42}, "sites": [["Mn", "2i", 0.2455, 0.2243, 0.238], ["P", "2i", 0.2514, 0.1036, 0.6584], ["P", "2i", 0.2664, 0.4424, 0.8239], ["O", "2i", 0.0535, 0.9565, 0.3123], ["O", "2i", 0.0786, 0.6377, 0.7296], ["O", "2i", 0.1527, 0.2823, 1.0002], ["O", "2i", 0.2798, 0.3206, 0.6929], ["O", "2i", 0.35, 0.1753, 0.4688], ["O", "2i", 0.4362, 0.4918, 0.1631], ["O", "2i", 0.4385, 0.9295, 0.7888]], "relaxed_in": "r²SCAN+U (U = 1.7 eV on Mn)", "starting_structure": "a calculated one from the Materials Project"}, "values": {"electron_mass_mₑ": 6.1, "electron_masses_by_direction_mₑ": {"at 10° from c": 3.0, "at 26° from a": 12, "at 24° from [1−10]": 14}, "electron_density_of_states_mass_mₑ": 9.3, "effective_density_of_conduction_states_at_300_K_per_cm3": 7.1e+20, "conduction_bottom_at": "near k = (0.36, 0.4, 0.01)", "distance_to_the_next_conduction_band_of_its_spin_eV": 0.0, "distance_to_the_conduction_bottom_of_the_other_spin_eV": 0.8, "hole_mass_mₑ": 4.8, "hole_masses_by_direction_mₑ": {"at 8° from c": 2.6, "at 26° from [110]": 7.7, "at 30° from [1−10]": 8.9}, "hole_density_of_states_mass_mₑ": 4.9, "effective_density_of_valence_states_at_300_K_per_cm3": 2.7e+20, "valence_top_at": "near k = (0.33, 0.33, 0.49)", "distance_to_the_next_valence_band_of_its_spin_eV": 0.01, "distance_to_the_valence_top_of_the_other_spin_eV": 0.1}, "ground_state": {"method": "r²SCAN+U", "program": "dft", "energy_above_hull_meV_per_atom": 9, "magnetic_order": "ferromagnetic", "kind_of_order_is_decided_in_this_method": false}, "notes_on_the_results": {"notes": ["The remaining notes are on the crystal's structure and ground state.", "The crystal lies 9 meV per atom above another structure of this formula, one from the Materials Project in space group P-1 too but with its atoms arranged differently.", "The magnetic order is undecided, since the lowest states are too close to rank with confidence.", "The gap depends on the order: in r²SCAN+U and on the same k-points, another state, with opposed spins and no net moment, has a gap that is 0.09 eV wider."], "on_the_method": {"known_error": "We have no test on magnets or on bands as narrow as its electrons' and holes', whose masses depend strongly on the functional and the U, and whose real carriers often hop as small polarons."}}, "run_times": {"this_property": ["r²SCAN+U single point with band energies, 6 runs (20 atoms, 160 k-points, spin-polarised): from 19 s (bands at 2 k-points) to 54 s (bands at 320 k-points) on 16 vCPUs (AMD EPYC), summing to 3.6 min.", "BoltzTraP2, band interpolation and Boltzmann transport (20 atoms, 16 bands, 468 irreducible k-points): 24 s on 4 vCPUs (Intel Xeon).", "Together these used 59 vCPU-minutes."]}}